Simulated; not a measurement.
{"formula": "SnS", "space_group": "Cmcm", "property": "Seebeck coefficient against doping and temperature", "of": {"carriers": "holes"}, "method": {"name": "Boltzmann equation at a constant relaxation time, on r²SCAN's bands with spin–orbit coupling and without rVV10", "program": "The DFT code and BoltzTraP2 26.3.1", "known_error": "In our tests on 18 doped crystals with gaps under 1 eV in r²SCAN, it missed 76 measured coefficients by 24 μV/K in the median, and nine in ten by under 100."}, "notes": ["BoltzTraP2 interpolated the bands from 577 k-points that symmetry leaves distinct, and misses further points near the edges by about 1 meV.", "The undoped values hang on the gap, and the coefficient above all on the assumption that electrons and holes have the same relaxation time. At 300 K they hold only for a perfect crystal, since a real one's defects can outnumber so few carriers.", "Each mass is that of one parabolic band with as many holes and the same conductivity or Seebeck coefficient. Those are of the holes alone, and count the undoped crystal's own among them.", "The values without an axis are for grains of all orientations side by side.", "While one sign of carrier conducts, the coefficient depends on how the relaxation time changes with energy, and not on its length. The second set of values has scattering in proportion to the density of states, which in doped crystals missed measurements by more, nearly always falling short, and sometimes had the wrong sign.", "Doping only moves the Fermi level in the static crystal's bands, which is crude at 10²¹ per cm³. Phonon drag and polarons are left out, and whether the crystal can be so doped or so heated isn't calculated.", "The remaining notes are on the crystal's structure and ground state.", "A real form can lie above another if it is made at high pressure or temperature. DFT can also misrank two forms, as r²SCAN puts rutile above anatase, and hcp Co above bcc."], "caution": "Some of these results are doubtful; see the notes after them.", "values": {"net_doping_per_cm3": [1e+18, 1e+19, 1e+20, 1e+21], "seebeck_coefficient_microvolt_per_K": {"300 K": [333, 156, 66, null], "600 K": [277, 258, 122, null], "900 K": [97, 254, 170, 67]}, "seebeck_coefficient_with_scattering_by_density_of_states_microvolt_per_K": {"300 K": [270, 98, 4, null], "600 K": [225, 171, 37, null], "900 K": [47, 160, 73, -8]}, "seebeck_coefficient_by_axis_microvolt_per_K": {"a": {"300 K": [332, 155, 65, null], "600 K": [357, 259, 124, null], "900 K": [236, 296, 177, 84]}, "b": {"300 K": [327, 151, 68, null], "600 K": [-245, 221, 122, null], "900 K": [-310, -119, 162, 83]}, "c": {"300 K": [334, 157, 66, null], "600 K": [397, 261, 122, null], "900 K": [325, 311, 168, 59]}}, "conductivity_over_relaxation_time_1e18_per_ohm_m_s": {"300 K": [0.22, 2.1, 16, null], "600 K": [0.3, 1.8, 15, null], "900 K": [1.1, 1.9, 13, 77]}, "conductivity_over_relaxation_time_by_axis_1e18_per_ohm_m_s": {"a": {"300 K": [0.16, 1.5, 11, null], "600 K": [0.2, 1.3, 10, null], "900 K": [0.64, 1.3, 9.6, 66]}, "b": {"300 K": [0.044, 0.4, 2.8, null], "600 K": [0.16, 0.35, 2.7, null], "900 K": [1.1, 0.71, 2.4, 15]}, "c": {"300 K": [0.46, 4.4, 33, null], "600 K": [0.55, 3.8, 31, null], "900 K": [1.6, 3.7, 28, 150]}}, "undoped_seebeck_coefficient_microvolt_per_K": {"300 K": 191, "600 K": 99, "900 K": 60}, "undoped_seebeck_coefficient_with_scattering_by_density_of_states_microvolt_per_K": {"300 K": 278, "600 K": 96, "900 K": 20}, "undoped_seebeck_coefficient_by_axis_microvolt_per_K": {"a": {"300 K": 454, "600 K": 278, "900 K": 211}, "b": {"300 K": -561, "600 K": -379, "900 K": -317}, "c": {"300 K": 597, "600 K": 389, "900 K": 317}}, "undoped_conductivity_over_relaxation_time_1e18_per_ohm_m_s": {"300 K": 0.004, "600 K": 0.22, "900 K": 1.1}, "undoped_conductivity_over_relaxation_time_by_axis_1e18_per_ohm_m_s": {"a": {"300 K": 0.0023, "600 K": 0.12, "900 K": 0.6}, "b": {"300 K": 0.0039, "600 K": 0.23, "900 K": 1.2}, "c": {"300 K": 0.0058, "600 K": 0.31, "900 K": 1.5}}, "undoped_carriers_of_each_sign_per_cm3": {"300 K": 1.1e+16, "600 K": 7.2e+17, "900 K": 4e+18}, "fermi_level_below_the_valence_band_top_eV": {"300 K": [-0.03, 0.05, 0.2, null], "600 K": [-0.12, 0.0, 0.17, null], "900 K": [-0.15, -0.07, 0.14, 0.5]}, "conductivity_mass_in_electron_masses": {"300 K": [0.13, 0.13, 0.18, null], "600 K": [0.15, 0.16, 0.19, null], "900 K": [0.18, 0.18, 0.21, 0.36]}, "seebeck_mass_in_electron_masses": {"300 K": [0.29, 0.3, 0.49, null], "600 K": [0.36, 0.37, 0.5, null], "900 K": [0.44, 0.45, 0.53, 0.77]}, "highest_power_factor_over_relaxation_time_1e10_W_per_m_K2_s": {"300 K": 7.2, "600 K": 22, "900 K": 41}, "doping_at_that_power_factor_per_cm3": {"300 K": 1e+20, "600 K": 2e+20, "900 K": 2e+20}, "seebeck_coefficient_at_that_power_factor_microvolt_per_K": {"300 K": 62, "600 K": 104, "900 K": 124}, "with_a_coefficient_of_at_least_100_microvolt_per_K": {"highest_power_factor_over_relaxation_time_1e10_W_per_m_K2_s": {"300 K": 5.5}, "doping_at_that_power_factor_per_cm3": {"300 K": 3e+19}, "seebeck_coefficient_at_that_power_factor_microvolt_per_K": {"300 K": 100}}, "gap_of_these_bands_eV": 0.31}, "structure": {"cell": {"a": 4.062, "b": 11.565, "c": 4.063}, "sites": [["Sn", "4c", 0, 0.1251, 0.25], ["S", "4c", 0, 0.3476, 0.25]], "relaxed_in": "r²SCAN+rVV10", "starting_structure": "a measured one from the Crystallography Open Database"}, "ground_state": {"method": "r²SCAN+rVV10", "program": "dft", "energy_above_hull_meV_per_atom": 23, "magnetic_order": "none"}, "notes_on_the_results": {"notes": ["The undoped crystal's own electrons and holes change the coefficient by 10 μV/K or more up to 10¹⁸ per cm³ at 600 K and up to 10¹⁹ at 900 K, and the second set's often at heavier doping and lower temperature too. Those values hang on the gap, and on giving electrons and holes the same relaxation time. r²SCAN usually makes a gap too narrow. HSE06 gives these bands a gap of 0.55 eV.", "The bands have a gap of 0.31 eV, against a gap of 0.33 eV without spin–orbit coupling.", "Within 0.3 eV of their top, the valence bands have maxima at a point near k = (0.42, 1, 0) (2 valleys) and at a point near k = (0, 1, 0.31) (2 valleys, 0.18 eV lower). Here k is in the reciprocal axes of the conventional cell. Valleys with a barrier of under 15 meV between them count as one.", "A null Seebeck coefficient at one doping is where the Fermi level would lie over 0.5 eV beyond the gap, which wasn't calculated.", "The highest power factor is sought among the dopings of 10¹⁷ to 10²¹ per cm³ that give the coefficient the carriers' own sign, and leave the Fermi level within 0.5 eV of the gap. At 300 K its coefficient is under 100 μV/K in size, so the carriers' own conduction of heat would leave a poor thermoelectric.", "The remaining notes are on the crystal's structure and ground state.", "The crystal lies 23 meV per atom above another structure of this formula, a measured one (COD 8104281) in space group Pnma.", "In r²SCAN+rVV10, a gap as narrow as this crystal's is often half the real one, or less."]}, "run_times": {"this_property": ["r²SCAN single point, 2 runs (4 atoms): 4 s (120 k-points) and 5 s (400 k-points) on 4 vCPUs.", "r²SCAN single point with band energies, 4 runs (4 atoms, 240 k-points): from 3 s (bands at 10 k-points) to 15 s (bands at 239 k-points) on 4 vCPUs, summing to 27 s.", "r²SCAN+SOC single point with band energies, 4 runs (4 atoms, 200 k-points): from 7 s (bands at 84 k-points) to 10 s (bands at 225 k-points) on 16 vCPUs (AMD EPYC), summing to 34 s.", "BoltzTraP2, band interpolation and Boltzmann transport (4 atoms, 4 bands, 577 irreducible k-points): 24 s on 4 vCPUs (AMD EPYC).", "BoltzTraP2, band interpolation and search for valleys (4 atoms, 4 bands, 577 irreducible k-points): 21 s on 4 vCPUs (AMD EPYC).", "Together these used 14 vCPU-minutes."]}}